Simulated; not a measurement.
{"step": "ZnF* + H* → Zn* + HF*", "face": "Ir(111)", "about": "Part of a network of reactions for the thermal atomic layer deposition of Ir on itself. The slab was cut from the crystal at rev-vdW-DF2's lattice (a = 3.859 Å), and is 11.1 Å thick, with its lowest 67% of atoms held. In rev-vdW-DF2's tests of this slab with Cl, CO and an adatom, a finer k-mesh than the energies' moved an energy of adsorption by up to 0.02 eV (1.0%), a wider cell (where the site was the same) by 0.05 eV (2.3%), and more held layers by 0.06 eV (2.9%), where the percentages are of those energies' mean size.", "method": "Plane-wave PAW DFT in our DFT code. rev-vdW-DF2 made the structures and vibrations, from starts that learned potentials proposed, and r²SCAN+rVV10, optB88-vdW and RPBE are single points on those structures. optB88-vdW is close kin to rev-vdW-DF2, so their agreement shows little, and RPBE has no dispersion, so it binds large fragments too weakly. A star marks what is adsorbed. Each fragment is alone in its cell on a clean face, where a film that grows is crowded and rough. Energies are electronic, with no zero-point energy unless they say so. The slab is Ir96, with its lowest 64 atoms held, in a cell of 1.03 nm² by 27.5 Å, with a dipole correction. Its k-mesh is 2×2 shifted for structures and 3×3 shifted for energies, which are extrapolated from a Gaussian smearing of 0.2 eV. Each energy had a search for lower electronic states. rev-vdW-DF2's also tested for a magnet, and the other methods have spin only where it found one. Wavenumbers are with the slab held still, so by the reduced mass the stretch of a bond to one of its atoms is too low, by up to about half where that atom is much the lighter. Reactants and products are each at their lowest found, and apart, from runs that aren't among those timed here. Atoms count as bonded within 1.22 times the sum of their covalent radii plus 0.1 Å, and hollows of different stacking aren't told apart.", "search": "The learned potential PET-MAD began 18 scans and 40 guesses with the bonds half made, and refined the lowest. Another learned potential climbed from 32 copies of the lowest tops. DFT tried 2 of the lowest paths, and a lower one may exist. Moves between sites and conformers are taken to be faster than the step. One calculator jumped between all these structures, which is the likely cause of any warning on its trajectory's energy.", "known_errors": ["Against 15 barriers of small molecules on Ru, Rh, Ir and NiAl, derived from measurements (three are those of functionals that match molecular beams, one of them RPBE), the mean absolute error was 0.41 eV (46% of the mean size) in rev-vdW-DF2, 0.50 (55%) in r²SCAN+rVV10, 0.35 (39%) in optB88-vdW and 0.16 (18%) in RPBE. On average rev-vdW-DF2 put the 7 from the gas 0.56 eV (77%) too low, the 5 splittings on the surface 0.29 eV (31%) too low and the 3 recombinations 0.28 eV (22%) too high. In rev-vdW-DF2, 29 differences between them of over 0.2 eV (0.87 on average) were 58% off, and 86% had the right sign. So rev-vdW-DF2 missed our pass mark (0.2 eV and 25%, with differences under 50% off and 85% right in sign). RPBE met it. Trends between faces are barely tested. No measured case had a halogen, a precursor or a large ligand, or was on Mo or a silicide.", "In all 26 whole reactions that were checked against tabulated enthalpies (of metal halides, carbonyls and RuO₄), all four methods put the way from the gaseous precursor to the film too far uphill, by a mean 1.6 to 1.9 eV a molecule (47% to 57% of the mean size). Their spread doesn't show this error, and how it's shared among the steps is unknown.", "A random 162 steps were searched again on PET-MAD alone, about three times as hard and from another seed. In rev-vdW-DF2 its top was over 0.1 eV lower (about 14% of a typical barrier) in 24, and that much higher in 11. Only 10 of the lower ones were converged saddles that lead to the products, and those were at most 0.5 eV lower.", "As a test of the program alone, VASP made r²SCAN+rVV10 single points on the same structures for 1099 steps of smaller fragments without spin. Its barriers differed from our DFT code's by a mean 0.004 eV (0.6% of their mean size), and by at most 0.03."], "outcome": "The top is a saddle that was converged on DFT's forces, with a negative curvature along its mode. DFT relaxations from its two sides gave the structures before and after it. Those could stop at 0.05 eV/Å, so either may be a shelf and no true minimum. It's the highest point of a path of several stages, not all of which DFT followed.", "top_above_the_reactants_eV": {"rev-vdW-DF2": 0.76, "r²SCAN+rVV10": 0.86, "optB88-vdW": 0.79, "RPBE": 0.94, "range": "0.18 eV, 21% of their mean size (0.10 eV without RPBE)"}, "reaction_energy_eV": {"rev-vdW-DF2": 0.82, "r²SCAN+rVV10": 1.03, "optB88-vdW": 0.85, "RPBE": 0.84, "range": "0.21 eV, 24% of their mean size (0.21 eV without RPBE)", "signs": "agree"}, "rates": {"about": "By transition-state theory, at kT/h over the highest in free energy of the top and the two sides, with no tunnelling, diffusion or count of equivalent paths. Where two fragments meet, a constant is per site, and is to be multiplied by both coverages. The adsorbate's atoms vibrate harmonically on a rigid slab, with imaginary modes and those under 50 cm⁻¹ raised to that, which understates the entropy of what is loosely bound.", "°C": [200, 300, 400], "forward": {"rev-vdW-DF2_zero_point_change_to_the_top_eV": -0.08, "rev-vdW-DF2_prefactor_over_the_top_at_300_°C_per_s": "8.7e+11", "log10_rate_constant_per_s": {"rev-vdW-DF2": [4.5, 6.0, 6.9], "r²SCAN+rVV10": [2.3, 4.4, 5.9], "optB88-vdW": [4.2, 5.7, 6.6], "RPBE": [2.8, 4.4, 5.5], "range": [2.2, 1.6, 1.4], "range_without_RPBE": [2.2, 1.6, 1.0]}}, "backward": {"rev-vdW-DF2_zero_point_change_to_the_top_eV": -0.12, "rev-vdW-DF2_prefactor_over_the_top_at_300_°C_per_s": "1.5e+11", "log10_rate_constant_per_s": {"rev-vdW-DF2": [13.0, 12.8, 12.5], "r²SCAN+rVV10": [13.0, 13.1, 13.1], "optB88-vdW": [13.0, 12.7, 12.5], "RPBE": [11.4, 11.3, 11.3], "range": [1.6, 1.8, 1.8], "range_without_RPBE": [0.0, 0.4, 0.6]}}}, "in_rev-vdW-DF2": {"apart": {"ZnF*": "Zn to 3 Ir", "H*": "H to 1 Ir", "Zn*": "Zn to 3 Ir", "HF*": "no bond to the slab"}, "along_the_path": {"before": {"eV_against_the_top_on_the_structures_mesh": -0.71, "parting_Zn1–F2_Å": 1.76, "forming_F2–H3_Å": 3.96, "bonded": "Zn to 3 Ir; H to 1 Ir"}, "top": {"eV_against_the_top_on_the_structures_mesh": 0.0, "parting_Zn1–F2_Å": 1.96, "forming_F2–H3_Å": 1.27, "bonded": "Zn to 3 Ir; H to 1 Ir"}, "after": {"eV_against_the_top_on_the_structures_mesh": -0.2, "parting_Zn1–F2_Å": 2.22, "forming_F2–H3_Å": 0.97, "bonded": "Zn to 3 Ir"}}, "at_the_top": {"bonds_to_the_slab_Å": {"Zn1–Ir(s)": [2.55, 2.6, 2.61], "H3–Ir(s)": [1.85]}, "own_bonds_Å": {"Zn1–F2": 1.96, "F2–H3": 1.27}, "bader_charge_e": 0.4, "bader_charges_e": {"Zn1": 0.71, "F2": -0.66, "H3": 0.35}, "work_function_eV": {"clean": 5.75, "with_it": 5.57}, "d_band_centre_of_the_bonded_atoms_when_clean_eV": -2.13, "largest_move_of_a_slab_atom_Å": 0.08, "wavenumbers_cm-1": "956i 72 73 84 181 280 456 647 846", "structure_Å": "Zn1 0.00 0.00 2.03; F2 -1.52 0.89 2.88; H3 -2.11 1.21 1.81; Ir(s) -1.39 -0.84 -0.01; Ir(s) 0.04 1.62 -0.01; Ir(s) 1.41 -0.81 0.07; Ir(s) -2.70 1.56 0.08"}}, "notes": ["In rev-vdW-DF2, r²SCAN+rVV10, optB88-vdW the top lies below the reactants or the products, so the barrier is only the rise to the higher of those."], "run_times": ["a search for a fragment's poses with the learned potential PET-MAD (98 atoms): 161 s on 16 vCPUs (AMD EPYC).", "a search for a step's saddles with the learned potential PET-MAD (99 atoms): 1,266 s on 16 vCPUs (Intel Xeon).", "rev-vdW-DF2 search for a saddle and its ends in our DFT code, with the learned potential PET-MAD choosing the steps (99 atoms): 7,912 s on 16 vCPUs (Intel Xeon).", "rev-vdW-DF2 relaxation of a slab in our DFT code (96 atoms): 58 s on 16 vCPUs (AMD EPYC).", "rev-vdW-DF2 single point on a slab in our DFT code, with a search for lower electronic states, 3 runs (96 to 99 atoms): 30 to 618 s each on 16 vCPUs (AMD EPYC).", "r²SCAN+rVV10 single point on a slab in our DFT code, with a search for lower electronic states, 2 runs (96 to 99 atoms): 206 to 729 s each on 16 vCPUs (AMD EPYC, Intel Xeon).", "optB88-vdW single point on a slab in our DFT code, with a search for lower electronic states, 2 runs (96 to 99 atoms): 52 to 100 s each on 16 vCPUs (AMD EPYC, Intel Xeon).", "RPBE single point on a slab in our DFT code, with a search for lower electronic states, 2 runs (96 to 99 atoms): 39 to 79 s each on 16 vCPUs (AMD EPYC).", "searches for saddles and their ends with a learned potential, and not DFT (99 atoms): 17 s on one shared H100.", "rev-vdW-DF2 force constants of an adsorbate by finite differences in our DFT code (99 atoms): 589 s on 16 vCPUs (Intel Xeon)."]}